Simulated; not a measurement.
{"series": "The ions of M(acac)(CO)2, in the gas", "what_changes": "the central atom, M", "about": "These values are gathered from the members' own records, and the series may have further members that aren't given here. A pair of members is compared in the methods that have both. The methods disagree on it if two put it in opposite orders, each by more than any stated margin, and it's otherwise too close to tell if one is within that margin. Signs are counted likewise. A percentage is null where the mean size is within the margin. Agreement between methods doesn't show that they're right.", "quantities": [{"quantity": "the vertical ionisation energy, in eV", "methods_and_checks": ["Single points in PySCF, in a triple-zeta basis with diffuse functions (quadruple zeta for CCSD(T)), on ωB97X-D3(BJ) structures, with a shared spin–orbit shift and, unless the value is vertical, zero-point energy. A member may never have been made. The check that follows covers only the members that are marked as within it. On 24 measured vertical ionisation energies of transition metals' compounds (d⁰ and d¹⁰ halides and oxides, metallocenes and two carbonyls), ωB97M-V is off by a mean of 0.22 eV (2.3%), which passes the limit of 5% that was set beforehand, as do its trends."], "members": [{"member": "Ru(acac)(CO)2", "ωB97M-V": 8.36, "PBE0-D3(BJ)": 8.2, "r²SCAN-D4": 8.12, "B2GP-PLYP-D3(BJ)": 8.36}, {"member": "Ir(acac)(CO)2", "ωB97M-V": 8.16, "PBE0-D3(BJ)": 8.2, "r²SCAN-D4": 8.16, "B2GP-PLYP-D3(BJ)": 8.48}], "agreement": {"margin": 0.05, "all methods": {"on_each_member's_sign": {"agree": 2, "disagree": 0}, "on_each_pair's_order": {"agree": 0, "disagree": 1}}, "PBE0-D3(BJ) against ωB97M-V": {"on_each_member's_sign": {"agree": 2, "disagree": 0}, "on_each_pair's_order": {"agree": 0, "disagree": 0, "too_close_to_tell": 1}, "mean_difference": -0.06, "mean_absolute_difference_as_percent_of_the_mean_size": 1.2, "mean_absolute_difference_in_changes_between_members_as_percent_of_their_mean_size": 100.0}, "r²SCAN-D4 against ωB97M-V": {"on_each_member's_sign": {"agree": 2, "disagree": 0}, "on_each_pair's_order": {"agree": 0, "disagree": 0, "too_close_to_tell": 1}, "mean_difference": -0.12, "mean_absolute_difference_as_percent_of_the_mean_size": 1.5, "mean_absolute_difference_in_changes_between_members_as_percent_of_their_mean_size": 120.0}, "B2GP-PLYP-D3(BJ) against ωB97M-V": {"on_each_member's_sign": {"agree": 2, "disagree": 0}, "on_each_pair's_order": {"agree": 0, "disagree": 1}, "mean_difference": 0.16, "mean_absolute_difference_as_percent_of_the_mean_size": 1.9, "mean_absolute_difference_in_changes_between_members_as_percent_of_their_mean_size": 160.0}}}, {"quantity": "the adiabatic ionisation energy, in eV", "methods_and_checks": ["Single points in PySCF, in a triple-zeta basis with diffuse functions (quadruple zeta for CCSD(T)), on ωB97X-D3(BJ) structures, with a shared spin–orbit shift and, unless the value is vertical, zero-point energy. A member may never have been made. Each ion has the lowest form that any start reached. Other isomers weren't searched for, and may lie lower. The check that follows covers only the members that are marked as within it. On 23 measured adiabatic ionisation energies of transition metals' compounds (small oxides, carbonyls, Cp compounds and three monofluorides), ωB97M-V is off by a mean of 0.22 eV (2.9%), which passes the limit of 5% that was set beforehand, as do its trends."], "members": [{"member": "Ru(acac)(CO)2", "ωB97M-V": 7.49, "PBE0-D3(BJ)": 7.55, "r²SCAN-D4": 7.53, "B2GP-PLYP-D3(BJ)": 7.71}, {"member": "Ir(acac)(CO)2", "ωB97M-V": 7.9, "PBE0-D3(BJ)": 8.03, "r²SCAN-D4": 8.13, "B2GP-PLYP-D3(BJ)": 8.32}], "agreement": {"margin": 0.05, "all methods": {"on_each_member's_sign": {"agree": 2, "disagree": 0}, "on_each_pair's_order": {"agree": 1, "disagree": 0}}, "PBE0-D3(BJ) against ωB97M-V": {"on_each_member's_sign": {"agree": 2, "disagree": 0}, "on_each_pair's_order": {"agree": 1, "disagree": 0}, "mean_difference": 0.095, "mean_absolute_difference_as_percent_of_the_mean_size": 1.2, "mean_absolute_difference_in_changes_between_members_as_percent_of_their_mean_size": 17.1}, "r²SCAN-D4 against ωB97M-V": {"on_each_member's_sign": {"agree": 2, "disagree": 0}, "on_each_pair's_order": {"agree": 1, "disagree": 0}, "mean_difference": 0.135, "mean_absolute_difference_as_percent_of_the_mean_size": 1.8, "mean_absolute_difference_in_changes_between_members_as_percent_of_their_mean_size": 46.3}, "B2GP-PLYP-D3(BJ) against ωB97M-V": {"on_each_member's_sign": {"agree": 2, "disagree": 0}, "on_each_pair's_order": {"agree": 1, "disagree": 0}, "mean_difference": 0.32, "mean_absolute_difference_as_percent_of_the_mean_size": 4.2, "mean_absolute_difference_in_changes_between_members_as_percent_of_their_mean_size": 48.8}}}, {"quantity": "the adiabatic electron affinity, in eV", "methods_and_checks": ["Single points in PySCF, in a triple-zeta basis with diffuse functions (quadruple zeta for CCSD(T)), on ωB97X-D3(BJ) structures, with a shared spin–orbit shift and, unless the value is vertical, zero-point energy. A member may never have been made. Each ion has the lowest form that any start reached. Other isomers weren't searched for, and may lie lower. The check that follows covers only the members that are marked as within it. On 36 measured adiabatic electron affinities of transition metals' compounds (mostly oxides and carbonyls, with only two halides), ωB97M-V is off by a mean of 0.20 eV (9.8%), which passes the limit of 12% that was set beforehand, as do its trends."], "members": [{"member": "Ru(acac)(CO)2", "ωB97M-V": 1.74, "PBE0-D3(BJ)": 1.83, "r²SCAN-D4": 1.99, "B2GP-PLYP-D3(BJ)": 2.39}, {"member": "Ir(acac)(CO)2", "ωB97M-V": 0.44, "PBE0-D3(BJ)": 0.62, "r²SCAN-D4": 0.75, "B2GP-PLYP-D3(BJ)": 0.51}], "agreement": {"margin": 0.05, "all methods": {"on_each_member's_sign": {"agree": 2, "disagree": 0}, "on_each_pair's_order": {"agree": 1, "disagree": 0}}, "PBE0-D3(BJ) against ωB97M-V": {"on_each_member's_sign": {"agree": 2, "disagree": 0}, "on_each_pair's_order": {"agree": 1, "disagree": 0}, "mean_difference": 0.135, "mean_absolute_difference_as_percent_of_the_mean_size": 12.4, "mean_absolute_difference_in_changes_between_members_as_percent_of_their_mean_size": 6.9}, "r²SCAN-D4 against ωB97M-V": {"on_each_member's_sign": {"agree": 2, "disagree": 0}, "on_each_pair's_order": {"agree": 1, "disagree": 0}, "mean_difference": 0.28, "mean_absolute_difference_as_percent_of_the_mean_size": 25.7, "mean_absolute_difference_in_changes_between_members_as_percent_of_their_mean_size": 4.6}, "B2GP-PLYP-D3(BJ) against ωB97M-V": {"on_each_member's_sign": {"agree": 2, "disagree": 0}, "on_each_pair's_order": {"agree": 1, "disagree": 0}, "mean_difference": 0.36, "mean_absolute_difference_as_percent_of_the_mean_size": 33.0, "mean_absolute_difference_in_changes_between_members_as_percent_of_their_mean_size": 44.6}}}, {"quantity": "the peak of the total cross section for ionisation by electrons, in Å²", "methods_and_checks": ["The binary-encounter-Bethe (BEB) model, on PySCF's Hartree–Fock orbitals with its threshold moved to DFT's ionisation energy, or on G₀W₀'s levels from ωB97X-D3(BJ). Both have core potentials beyond Ne. On 1 measured peak cross section of a transition metal's compound, BEB on Hartree–Fock's levels is off by 0.30 Å² (2.0%), but that is too few to judge."], "members": [{"member": "Ru(acac)(CO)2", "BEB on Hartree–Fock's levels": 23.5, "BEB on G₀W₀'s levels": 28.0}, {"member": "Ir(acac)(CO)2", "BEB on Hartree–Fock's levels": 24.0, "BEB on G₀W₀'s levels": 28.4}], "agreement": {"BEB on G₀W₀'s levels against BEB on Hartree–Fock's levels": {"on_each_member's_sign": {"agree": 2, "disagree": 0}, "on_each_pair's_order": {"agree": 1, "disagree": 0}, "mean_difference": 4.45, "mean_absolute_difference_as_percent_of_the_mean_size": 18.7, "mean_absolute_difference_in_changes_between_members_as_percent_of_their_mean_size": 20.0}}}, {"quantity": "the mean static electronic polarisability, in Å³", "methods_and_checks": ["ωB97M-V without its VV10 term, in PySCF, with all electrons in x2c-TZVPPall and diffuse functions. The polarisability is the electronic part alone, from the dipole in small static fields. The check that follows covers only the members that are marked as within it. On 16 measured polarisabilities (of hydrides, halides, three metallocenes and OsO4), ωB97M-V is off by a mean of 0.31 Å³ (3.6%), which passes the limit of 6% that was set beforehand, as do its trends."], "members": [{"member": "Ru(acac)(CO)2", "ωB97M-V": 20.5}, {"member": "Ir(acac)(CO)2", "ωB97M-V": 20.7}]}]}